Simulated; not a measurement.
{"material": "amorphous HfO₂ on Ge", "family": "amorphous insulators on silicon, germanium and other cubic channels", "design": {"channel": "Ge", "host": "Hf", "guest": null, "share": 0.1, "nitrogen": 0}, "what": "one periodic stack of amorphous HfO₂ and Ge(001), with two interfaces", "formula": "Hf41Ge88O98", "method": "A stack is periodic, with two abrupt interfaces on Ge(001), and has no native oxide, interlayer, hydrogen or fixed charge. The insulator has just enough extra anions to take the electrons of the faces' cut bonds. The insulator was melted and quenched between the faces by the learned potential PET-MAD, with every mass set to 25 u, under restraints that keep the channel whole, its back bonds free of anions, the anions apart and the film unpolarised. Then r²SCAN relaxed it for up to about eight steps at one k-point, with the channel's inner planes held, and lined up the two sides by the potentials at their atoms. The insulator's edges are medians over 6 cells of the glass alone, which PET-MAD quenched and r²SCAN relaxed. They are from PBE0 with 1/ε∞ of exact exchange, in one snapshot of PET-MAD's zero-point and 300 K vibrations. The channel's edges are HSE06's at r²SCAN's lattice, with the valence edge raised as spin–orbit coupling raises r²SCAN's. The code is our DFT code, but for the channel's lattice and spin–orbit shift and the glass's ε∞, which are VASP's.", "check_against_measurements": {"summary": "This method failed its check, against internal photoemission from one group on 12 channels and photoemission from seven groups on silicon. Between channels, a change in the insulator's conduction edge over the channel's valence edge was 0.68 eV off (root mean square), where 0.5 was allowed and predicting no change gives 0.70. A change of insulator was 0.69 eV off for electrons, against 0.64, and 0.87 for holes, against 0.92. Without silica, both were about twice as far off as predicting no change. Against internal photoemission, the conduction edges of insulators other than silica lay 0.5 eV too low on silicon, on average, and 0.5 eV too high on germanium. Barriers for holes were 0.7 eV too high on average, and Al₂O₃'s and HfO₂'s on silicon 0.9 to 2.3 eV too high. Nine of the alloy channels weren't compared, SiGe among them. The channel's gap, which the barrier for electrons subtracts, is unchecked, as are the density, the permittivity and the bonds.", "properties": {}}, "caveats": ["The potential feels no long-range field, and it sets where the ions near the interface end up, and so the interface's dipole. Melting eight pairs again in r²SCAN moved their mean barriers by up to 0.7 eV, and the standard errors leave that out.", "A stack has a gap if r²SCAN gives it over 0.3 eV at its one k-point. The others are averaged in, and the mean is unsound if they are the majority.", "By our own rule, a cell is partly crystallised if its cations' strongest Bragg peak is over half a perfect crystal's. Glassy ones have 0.15 to 0.4 of it, and some lie between.", "The hybrid's gaps of these glasses can miss those of real films by about 2 eV either way. Silica's is 9.9 eV against a measured 8.9 (Afanas'ev and Stesmans, 2000)."], "against_photoemission": "In this design's mean, the insulator's conduction edge over the channel's valence edge is 0.64 eV above one group's measured value, and the barrier for holes is within 0.1 eV of what follows from that group's gap of the insulator.", "this_stack": {"electron_barrier_ev": 2.634, "hole_barrier_ev": 2.982, "r2scan_gap_at_one_k_point_ev": 0.809}, "mean_of_all_stacks": {"electron_barrier_ev": 2.696, "hole_barrier_ev": 2.919, "percent_with_a_gap": 90.0}, "partly_crystallised": false, "strongest_bragg_peak_of_the_cations": 0.198, "mean_atom_of_the_channel_faces": {"bonds_to_insulator_anions": 2.062, "bonds_to_insulator_cations": 0.0, "bonds_along_the_face": 0.0, "share_with_under_four_bonds": 0.0}, "largest_force_left_ev_angstrom": 0.572, "quench_ps": 13.8, "structure_from_learned_potential": {"lattice_angstrom": [[11.361, 0.0, 0.0], [0.0, 11.361, 0.0], [0.0, 0.0, 30.785]], "sites_fractional": [["Ge", 0.0134, 0.0315, 0.4653], ["Ge", 0.2384, 0.226, 0.4589], ["Ge", 0.0101, 0.511, 0.4647], ["Ge", 0.2306, 0.7344, 0.476], ["Ge", 0.5102, 0.0104, 0.4544], ["Ge", 0.7289, 0.222, 0.459], ["Ge", 0.5237, 0.5308, 0.4676], ["Ge", 0.7447, 0.7258, 0.4608], ["Ge", 0.1251, 0.3731, 0.4182], ["Ge", 0.3723, 0.1224, 0.4106], ["Ge", 0.1207, 0.8736, 0.4238], ["Ge", 0.3745, 0.6322, 0.4223], ["Ge", 0.6202, 0.3783, 0.4195], ["Ge", 0.8763, 0.1248, 0.4133], ["Ge", 0.6319, 0.8683, 0.4157], ["Ge", 0.8757, 0.6156, 0.4142], ["Ge", 0.0009, 0.254, 0.3696], ["Ge", 0.2438, 0.9916, 0.3706], ["Ge", 0.0006, 0.7504, 0.372], ["Ge", 0.2518, 0.5022, 0.373], ["Ge", 0.5004, 0.254, 0.3697], ["Ge", 0.7513, 0.997, 0.3691], ["Ge", 0.498, 0.75, 0.3711], ["Ge", 0.7476, 0.4937, 0.3699], ["Ge", 0.125, 0.125, 0.3229], ["Ge", 0.375, 0.375, 0.3229], ["Ge", 0.125, 0.625, 0.3229], ["Ge", 0.375, 0.875, 0.3229], ["Ge", 0.625, 0.125, 0.3229], ["Ge", 0.875, 0.375, 0.3229], ["Ge", 0.625, 0.625, 0.3229], ["Ge", 0.875, 0.875, 0.3229], ["Ge", 0.0, 0.0, 0.2768], ["Ge", 0.25, 0.25, 0.2768], ["Ge", 0.0, 0.5, 0.2768], ["Ge", 0.25, 0.75, 0.2768], ["Ge", 0.5, 0.0, 0.2768], ["Ge", 0.75, 0.25, 0.2768], ["Ge", 0.5, 0.5, 0.2768], ["Ge", 0.75, 0.75, 0.2768], ["Ge", 0.125, 0.375, 0.2306], ["Ge", 0.375, 0.125, 0.2306], ["Ge", 0.125, 0.875, 0.2306], ["Ge", 0.375, 0.625, 0.2306], ["Ge", 0.625, 0.375, 0.2306], ["Ge", 0.875, 0.125, 0.2306], ["Ge", 0.625, 0.875, 0.2306], ["Ge", 0.875, 0.625, 0.2306], ["Ge", 0.0, 0.25, 0.1845], ["Ge", 0.25, 0.0, 0.1845], ["Ge", 0.0, 0.75, 0.1845], ["Ge", 0.25, 0.5, 0.1845], ["Ge", 0.5, 0.25, 0.1845], ["Ge", 0.75, 0.0, 0.1845], ["Ge", 0.5, 0.75, 0.1845], ["Ge", 0.75, 0.5, 0.1845], ["Ge", 0.125, 0.125, 0.1384], ["Ge", 0.375, 0.375, 0.1384], ["Ge", 0.125, 0.625, 0.1384], ["Ge", 0.375, 0.875, 0.1384], ["Ge", 0.625, 0.125, 0.1384], ["Ge", 0.875, 0.375, 0.1384], ["Ge", 0.625, 0.625, 0.1384], ["Ge", 0.875, 0.875, 0.1384], ["Ge", 0.0054, 0.0002, 0.0907], ["Ge", 0.2551, 0.2499, 0.0898], ["Ge", 0.0047, 0.4951, 0.0916], ["Ge", 0.249, 0.7591, 0.0921], ["Ge", 0.5021, 0.9984, 0.0905], ["Ge", 0.754, 0.252, 0.09], ["Ge", 0.5033, 0.4978, 0.0927], ["Ge", 0.7477, 0.7551, 0.0901], ["Ge", 0.1346, 0.3761, 0.0424], ["Ge", 0.3891, 0.1321, 0.0433], ["Ge", 0.1392, 0.8932, 0.042], ["Ge", 0.381, 0.6316, 0.0526], ["Ge", 0.6316, 0.3837, 0.0438], ["Ge", 0.8944, 0.1344, 0.0446], ["Ge", 0.6297, 0.8853, 0.041], ["Ge", 0.8843, 0.6307, 0.049], ["Ge", 0.0146, 0.2578, 0.9904], ["Ge", 0.2497, 0.0416, 0.9919], ["Ge", 0.0269, 0.7402, 0.0055], ["Ge", 0.2436, 0.533, 0.0048], ["Ge", 0.5364, 0.2384, 0.9964], ["Ge", 0.754, 0.0344, 0.9989], ["Ge", 0.5113, 0.7315, 0.0023], ["Ge", 0.7816, 0.492, 0.001], ["O", 0.3249, 0.002, 0.9441], ["O", 0.0869, 0.857, 0.6495], ["Hf", 0.9507, 0.7354, 0.6392], ["Hf", 0.2364, 0.7919, 0.8392], ["O", 0.9493, 0.3402, 0.735], ["Hf", 0.0475, 0.0269, 0.6417], ["Hf", 0.9564, 0.9575, 0.7366], ["O", 0.9849, 0.7147, 0.8322], ["O", 0.6172, 0.6321, 0.9817], ["Hf", 0.3315, 0.0931, 0.6292], ["Hf", 0.864, 0.4626, 0.6394], ["Hf", 0.6092, 0.1822, 0.9003], ["O", 0.3498, 0.9611, 0.6837], ["Hf", 0.0829, 0.5966, 0.5555], ["O", 0.6616, 0.7128, 0.7731], ["Hf", 0.4569, 0.7721, 0.6693], ["Hf", 0.74, 0.9221, 0.9012], ["O", 0.411, 0.5966, 0.6498], ["O", 0.1768, 0.7306, 0.8978], ["O", 0.2802, 0.1619, 0.8445], ["O", 0.3502, 0.0522, 0.7693], ["O", 0.4687, 0.0504, 0.5964], ["O", 0.0004, 0.5265, 0.9061], ["O", 0.6135, 0.8103, 0.9239], ["O", 0.1636, 0.6525, 0.6216], ["O", 0.1982, 0.9964, 0.6002], ["Hf", 0.9667, 0.3055, 0.7979], ["O", 0.1582, 0.1779, 0.6471], ["O", 0.1986, 0.463, 0.5697], ["O", 0.9993, 0.1174, 0.6963], ["Hf", 0.7657, 0.0727, 0.7954], ["Hf", 0.2454, 0.4341, 0.8299], ["O", 0.5882, 0.0165, 0.7835], ["O", 0.1368, 0.9718, 0.7466], ["O", 0.4667, 0.4881, 0.5175], ["O", 0.8211, 0.8053, 0.6095], ["O", 0.828, 0.9811, 0.9528], ["Hf", 0.0807, 0.2763, 0.7003], ["Hf", 0.5562, 0.4997, 0.656], ["O", 0.7353, 0.4395, 0.6924], ["O", 0.0281, 0.7758, 0.5707], ["O", 0.8764, 0.9487, 0.6777], ["O", 0.8395, 0.3111, 0.5998], ["O", 0.1604, 0.1514, 0.9653], ["O", 0.3146, 0.5198, 0.9549], ["O", 0.2947, 0.5925, 0.847], ["Hf", 0.0045, 0.6938, 0.8997], ["O", 0.2363, 0.7434, 0.5346], ["O", 0.7793, 0.5249, 0.9434], ["O", 0.7722, 0.2598, 0.7913], ["O", 0.0115, 0.2692, 0.9296], ["O", 0.5525, 0.2468, 0.5478], ["Hf", 0.7983, 0.7178, 0.8228], ["O", 0.6968, 0.4759, 0.6132], ["O", 0.4902, 0.8604, 0.7296], ["O", 0.3185, 0.2847, 0.5015], ["O", 0.1857, 0.233, 0.7507], ["Hf", 0.7027, 0.3948, 0.8329], ["Hf", 0.1454, 0.3154, 0.5989], ["O", 0.4823, 0.0601, 0.8667], ["O", 0.6633, 0.2371, 0.6637], ["O", 0.1679, 0.9504, 0.8365], ["O", 0.9697, 0.777, 0.9553], ["O", 0.7212, 0.5727, 0.8526], ["O", 0.9503, 0.5774, 0.6022], ["O", 0.3624, 0.3432, 0.7927], ["Hf", 0.038, 0.6524, 0.7647], ["O", 0.229, 0.365, 0.8884], ["O", 0.9735, 0.4919, 0.5195], ["O", 0.0464, 0.2348, 0.5589], ["O", 0.3998, 0.1759, 0.684], ["O", 0.5222, 0.2117, 0.752], ["Hf", 0.6736, 0.2988, 0.7295], ["Hf", 0.5763, 0.0581, 0.5467], ["O", 0.492, 0.253, 0.9418], ["O", 0.5097, 0.5814, 0.8978], ["O", 0.6373, 0.63, 0.4837], ["Hf", 0.1585, 0.092, 0.7979], ["O", 0.6687, 0.8423, 0.8417], ["O", 0.677, 0.1687, 0.9823], ["O", 0.7418, 0.1193, 0.7261], ["O", 0.5664, 0.2701, 0.8422], ["O", 0.8894, 0.3745, 0.9839], ["O", 0.8415, 0.7673, 0.5022], ["Hf", 0.4403, 0.1589, 0.8153], ["O", 0.7119, 0.1254, 0.5931], ["O", 0.3756, 0.8113, 0.6149], ["O", 0.6707, 0.4523, 0.7708], ["O", 0.6053, 0.6597, 0.6847], ["O", 0.3074, 0.2436, 0.5914], ["O", 0.1205, 0.6191, 0.4842], ["O", 0.3777, 0.8276, 0.7976], ["Hf", 0.2379, 0.5762, 0.6729], ["O", 0.0924, 0.4472, 0.8008], ["O", 0.1349, 0.1224, 0.4796], ["Hf", 0.2868, 0.8725, 0.742], ["O", 0.9401, 0.0192, 0.5166], ["O", 0.4934, 0.3848, 0.6108], ["Hf", 0.4584, 0.921, 0.9161], ["O", 0.2535, 0.3965, 0.6867], ["Hf", 0.3661, 0.3079, 0.7266], ["O", 0.86, 0.6184, 0.6788], ["O", 0.6013, 0.9807, 0.6701], ["Hf", 0.8601, 0.8754, 0.5519], ["O", 0.4101, 0.77, 0.959], ["Hf", 0.4947, 0.0452, 0.7176], ["Hf", 0.4085, 0.3503, 0.551], ["O", 0.508, 0.4028, 0.7073], ["Hf", 0.5523, 0.8421, 0.7929], ["O", 0.9616, 0.1093, 0.7839], ["Hf", 0.7453, 0.0644, 0.6595], ["O", 0.1295, 0.6305, 0.989], ["O", 0.3076, 0.7276, 0.7024], ["O", 0.7455, 0.0717, 0.8613], ["O", 0.8342, 0.9144, 0.7829], ["O", 0.7979, 0.2474, 0.5089], ["Hf", 0.1704, 0.2113, 0.8968], ["O", 0.8636, 0.6063, 0.7736], ["O", 0.1837, 0.7475, 0.7783], ["O", 0.1087, 0.5746, 0.7141], ["O", 0.606, 0.0192, 0.9295], ["O", 0.069, 0.2121, 0.8431], ["O", 0.7264, 0.3206, 0.8981], ["Hf", 0.3523, 0.6408, 0.9109], ["Hf", 0.8859, 0.177, 0.5581], ["Hf", 0.7344, 0.5927, 0.7291], ["O", 0.9172, 0.0385, 0.6004], ["O", 0.0306, 0.379, 0.6467], ["O", 0.3894, 0.8044, 0.8762], ["Hf", 0.8887, 0.3968, 0.9141], ["O", 0.4586, 0.977, 0.5063], ["O", 0.7029, 0.9408, 0.543], ["O", 0.9832, 0.7855, 0.7297], ["O", 0.8233, 0.7548, 0.8906], ["Hf", 0.6546, 0.2978, 0.601], ["Hf", 0.2114, 0.819, 0.5952], ["O", 0.8808, 0.3915, 0.8449], ["O", 0.621, 0.114, 0.4765], ["Hf", 0.6616, 0.6415, 0.9154]]}, "structure_after_r2scan": {"lattice_angstrom": [[11.361, 0.0, 0.0], [0.0, 11.361, 0.0], [0.0, 0.0, 30.785]], "sites_fractional": [["Ge", 0.0148, 0.0312, 0.4656], ["Ge", 0.2379, 0.2258, 0.4593], ["Ge", 0.0187, 0.5193, 0.4646], ["Ge", 0.2325, 0.7355, 0.4701], ["Ge", 0.5124, 0.011, 0.4514], ["Ge", 0.7382, 0.2236, 0.4585], ["Ge", 0.5183, 0.5249, 0.4688], ["Ge", 0.7389, 0.7186, 0.4596], ["Ge", 0.128, 0.376, 0.419], ["Ge", 0.3707, 0.1232, 0.4103], ["Ge", 0.1191, 0.8738, 0.423], ["Ge", 0.3755, 0.6295, 0.4212], ["Ge", 0.6223, 0.3779, 0.421], ["Ge", 0.8788, 0.123, 0.4129], ["Ge", 0.6324, 0.8665, 0.4151], ["Ge", 0.8776, 0.6162, 0.4139], ["Ge", 0.0028, 0.2547, 0.3695], ["Ge", 0.2433, 0.9918, 0.3697], ["Ge", 1.0, 0.7514, 0.3707], ["Ge", 0.2526, 0.5022, 0.3717], ["Ge", 0.5016, 0.2543, 0.3697], ["Ge", 0.7517, 0.9966, 0.3685], ["Ge", 0.4982, 0.7487, 0.3701], ["Ge", 0.7482, 0.4932, 0.3696], ["Ge", 0.125, 0.125, 0.3229], ["Ge", 0.375, 0.375, 0.3229], ["Ge", 0.125, 0.625, 0.3229], ["Ge", 0.375, 0.875, 0.3229], ["Ge", 0.625, 0.125, 0.3229], ["Ge", 0.875, 0.375, 0.3229], ["Ge", 0.625, 0.625, 0.3229], ["Ge", 0.875, 0.875, 0.3229], ["Ge", 0.0, 0.0, 0.2768], ["Ge", 0.25, 0.25, 0.2768], ["Ge", 0.0, 0.5, 0.2768], ["Ge", 0.25, 0.75, 0.2768], ["Ge", 0.5, 0.0, 0.2768], ["Ge", 0.75, 0.25, 0.2768], ["Ge", 0.5, 0.5, 0.2768], ["Ge", 0.75, 0.75, 0.2768], ["Ge", 0.125, 0.375, 0.2306], ["Ge", 0.375, 0.125, 0.2306], ["Ge", 0.125, 0.875, 0.2306], ["Ge", 0.375, 0.625, 0.2306], ["Ge", 0.625, 0.375, 0.2306], ["Ge", 0.875, 0.125, 0.2306], ["Ge", 0.625, 0.875, 0.2306], ["Ge", 0.875, 0.625, 0.2306], ["Ge", 0.0, 0.25, 0.1845], ["Ge", 0.25, 0.0, 0.1845], ["Ge", 0.0, 0.75, 0.1845], ["Ge", 0.25, 0.5, 0.1845], ["Ge", 0.5, 0.25, 0.1845], ["Ge", 0.75, 0.0, 0.1845], ["Ge", 0.5, 0.75, 0.1845], ["Ge", 0.75, 0.5, 0.1845], ["Ge", 0.125, 0.125, 0.1384], ["Ge", 0.375, 0.375, 0.1384], ["Ge", 0.125, 0.625, 0.1384], ["Ge", 0.375, 0.875, 0.1384], ["Ge", 0.625, 0.125, 0.1384], ["Ge", 0.875, 0.375, 0.1384], ["Ge", 0.625, 0.625, 0.1384], ["Ge", 0.875, 0.875, 0.1384], ["Ge", 0.0046, 0.0005, 0.0909], ["Ge", 0.251, 0.2518, 0.0903], ["Ge", 0.9992, 0.4992, 0.0905], ["Ge", 0.2474, 0.7598, 0.0909], ["Ge", 0.4975, 0.999, 0.0905], ["Ge", 0.7506, 0.2533, 0.0906], ["Ge", 0.5002, 0.4984, 0.0929], ["Ge", 0.7451, 0.7551, 0.0901], ["Ge", 0.1276, 0.3759, 0.0419], ["Ge", 0.3806, 0.1317, 0.0437], ["Ge", 0.1335, 0.8928, 0.0396], ["Ge", 0.3734, 0.6251, 0.0504], ["Ge", 0.6243, 0.3809, 0.0437], ["Ge", 0.8822, 0.1282, 0.0457], ["Ge", 0.618, 0.8782, 0.0403], ["Ge", 0.8765, 0.6327, 0.0456], ["Ge", 0.9822, 0.2716, 0.9951], ["Ge", 0.253, 0.0364, 0.9899], ["Ge", 0.0219, 0.7402, 0.0016], ["Ge", 0.2354, 0.5279, 0.0019], ["Ge", 0.5287, 0.2326, 0.9972], ["Ge", 0.7411, 0.0266, 0.0009], ["Ge", 0.5045, 0.7199, 0.9995], ["Ge", 0.7519, 0.507, 0.9998], ["O", 0.346, 0.9626, 0.9542], ["O", 0.0716, 0.8621, 0.6414], ["Hf", 0.9269, 0.748, 0.6528], ["Hf", 0.2299, 0.7683, 0.8323], ["O", 0.8813, 0.2912, 0.7354], ["Hf", 0.0572, 0.0354, 0.6295], ["Hf", 0.9327, 0.9378, 0.7324], ["O", 0.981, 0.7056, 0.8285], ["O", 0.6196, 0.6254, 0.9798], ["Hf", 0.3512, 0.061, 0.6267], ["Hf", 0.8607, 0.4612, 0.6405], ["Hf", 0.5912, 0.1708, 0.9], ["O", 0.3609, 0.9542, 0.6866], ["Hf", 0.0685, 0.5897, 0.5598], ["O", 0.6395, 0.6882, 0.7783], ["Hf", 0.4641, 0.7902, 0.6661], ["Hf", 0.7364, 0.9134, 0.9023], ["O", 0.4223, 0.6206, 0.6378], ["O", 0.1754, 0.7056, 0.8919], ["O", 0.2656, 0.1616, 0.843], ["O", 0.3194, 0.0523, 0.7694], ["O", 0.4842, 0.0598, 0.5904], ["O", 0.979, 0.5196, 0.9045], ["O", 0.6065, 0.7945, 0.9154], ["O", 0.195, 0.6616, 0.6078], ["O", 0.2029, 0.0026, 0.5934], ["Hf", 0.9345, 0.252, 0.7988], ["O", 0.1583, 0.1585, 0.6645], ["O", 0.1719, 0.4472, 0.5797], ["O", 0.9405, 0.0882, 0.6839], ["Hf", 0.7401, 0.0295, 0.8], ["Hf", 0.2309, 0.4287, 0.8179], ["O", 0.5557, 0.0141, 0.7864], ["O", 0.1138, 0.9697, 0.7427], ["O", 0.4593, 0.4755, 0.5182], ["O", 0.8246, 0.7829, 0.6039], ["O", 0.8158, 0.9669, 0.956], ["Hf", 0.027, 0.2336, 0.7032], ["Hf", 0.5556, 0.5134, 0.6499], ["O", 0.7246, 0.4273, 0.69], ["O", 0.0459, 0.7719, 0.5567], ["O", 0.8329, 0.8933, 0.6792], ["O", 0.8398, 0.3126, 0.5982], ["O", 0.1874, 0.133, 0.9519], ["O", 0.3001, 0.5058, 0.951], ["O", 0.2968, 0.5783, 0.8378], ["Hf", 0.9991, 0.684, 0.8951], ["O", 0.2731, 0.7871, 0.5218], ["O", 0.7627, 0.5123, 0.9411], ["O", 0.7464, 0.221, 0.7967], ["O", 0.999, 0.2647, 0.9344], ["O", 0.5663, 0.25, 0.5462], ["Hf", 0.7978, 0.7174, 0.818], ["O", 0.6984, 0.4772, 0.6108], ["O", 0.5158, 0.858, 0.7291], ["O", 0.3166, 0.2704, 0.5048], ["O", 0.0971, 0.228, 0.7628], ["Hf", 0.6903, 0.3775, 0.8335], ["Hf", 0.1633, 0.3097, 0.617], ["O", 0.4648, 0.0537, 0.8665], ["O", 0.6777, 0.214, 0.6644], ["O", 0.159, 0.9269, 0.8339], ["O", 0.9726, 0.7752, 0.9497], ["O", 0.7181, 0.5555, 0.8509], ["O", 0.9584, 0.5825, 0.6103], ["O", 0.3338, 0.3292, 0.7774], ["Hf", 0.0358, 0.6297, 0.7563], ["O", 0.1915, 0.3691, 0.8764], ["O", 0.9714, 0.4912, 0.5178], ["O", 0.0467, 0.1916, 0.5885], ["O", 0.4177, 0.1642, 0.6784], ["O", 0.5238, 0.2134, 0.7478], ["Hf", 0.6956, 0.2774, 0.7295], ["Hf", 0.5915, 0.0588, 0.5405], ["O", 0.4817, 0.2441, 0.9428], ["O", 0.5035, 0.5566, 0.8941], ["O", 0.6303, 0.6268, 0.4839], ["Hf", 0.1516, 0.0731, 0.7997], ["O", 0.6696, 0.8624, 0.835], ["O", 0.6642, 0.1575, 0.9822], ["O", 0.7116, 0.0738, 0.7262], ["O", 0.5422, 0.2658, 0.8429], ["O", 0.8674, 0.3763, 0.9846], ["O", 0.8379, 0.7579, 0.5002], ["Hf", 0.4277, 0.1493, 0.8124], ["O", 0.7187, 0.1244, 0.5903], ["O", 0.372, 0.8533, 0.6143], ["O", 0.6729, 0.4277, 0.7701], ["O", 0.6041, 0.6614, 0.6853], ["O", 0.3087, 0.2298, 0.597], ["O", 0.1345, 0.6172, 0.4877], ["O", 0.36, 0.8219, 0.7885], ["Hf", 0.2488, 0.5857, 0.6621], ["O", 0.0892, 0.4758, 0.7878], ["O", 0.125, 0.134, 0.4805], ["Hf", 0.2664, 0.8735, 0.7363], ["O", 0.9515, 0.0148, 0.5187], ["O", 0.4964, 0.3761, 0.6121], ["Hf", 0.4545, 0.9022, 0.9118], ["O", 0.2636, 0.3999, 0.671], ["Hf", 0.3826, 0.311, 0.7136], ["O", 0.8447, 0.6074, 0.6823], ["O", 0.593, 0.9631, 0.6607], ["Hf", 0.8688, 0.8622, 0.5499], ["O", 0.4127, 0.7392, 0.952], ["Hf", 0.5198, 0.0414, 0.716], ["Hf", 0.4134, 0.3326, 0.5523], ["O", 0.4954, 0.4324, 0.7035], ["Hf", 0.5345, 0.826, 0.7921], ["O", 0.9192, 0.0732, 0.7834], ["Hf", 0.7494, 0.0391, 0.6538], ["O", 0.1239, 0.6283, 0.987], ["O", 0.3135, 0.7304, 0.6973], ["O", 0.7416, 0.0635, 0.8646], ["O", 0.8234, 0.8741, 0.7795], ["O", 0.81, 0.2332, 0.5091], ["Hf", 0.1517, 0.2119, 0.8943], ["O", 0.8552, 0.6072, 0.7688], ["O", 0.1699, 0.736, 0.7712], ["O", 0.1079, 0.5879, 0.699], ["O", 0.5963, 0.0044, 0.9276], ["O", 0.0403, 0.1691, 0.846], ["O", 0.7121, 0.3072, 0.8974], ["Hf", 0.3456, 0.6199, 0.9057], ["Hf", 0.8858, 0.1648, 0.5614], ["Hf", 0.7151, 0.5771, 0.7304], ["O", 0.8976, 0.0134, 0.6018], ["O", 0.0112, 0.3602, 0.6588], ["O", 0.3895, 0.7876, 0.8675], ["Hf", 0.8737, 0.3864, 0.9138], ["O", 0.4673, 0.9785, 0.504], ["O", 0.7153, 0.9409, 0.5394], ["O", 0.9813, 0.7753, 0.7209], ["O", 0.8156, 0.7472, 0.8858], ["Hf", 0.6584, 0.2934, 0.603], ["Hf", 0.2163, 0.8247, 0.5813], ["O", 0.8729, 0.3648, 0.8437], ["O", 0.6254, 0.1166, 0.4728], ["Hf", 0.6534, 0.6247, 0.909]]}, "definitions": "The barrier for holes is the channel's valence edge less the insulator's, and that for electrons is the insulator's conduction edge less the channel's. By our own rule, the glass's valence edge passes over one filled level for every 20 anions, which in oxides usually puts it 0.2 to 0.7 eV under the highest, and with nitrogen can put it further. Its conduction edge passes over up to as many empty levels that are spread over fewer than ten atoms.", "run_times": ["r²SCAN and HSE06 on the channel's crystal in our DFT code (8 atoms): 44 s on 16 vCPUs (Intel Xeon).", "melt, quench and vibrations of the glass with PET-MAD, 6 runs (99 atoms): 858 to 1,550 s each on 4 vCPUs (AMD EPYC, Intel Xeon).", "r²SCAN relaxation of the glass in our DFT code, 6 runs (99 atoms): 121 to 575 s each on 16 vCPUs (AMD EPYC, Intel Xeon).", "levels of the glass in our DFT code, once with HSE06 and twice with dielectric-dependent PBE0, 6 runs (99 atoms): 457 to 883 s each on 16 vCPUs (AMD EPYC, Intel Xeon).", "melt and quench of the insulator on the channel with PET-MAD, 10 runs (227 atoms): 602 to 954 s each on 16 vCPUs (AMD EPYC, Intel Xeon).", "r²SCAN relaxation of the stack in our DFT code, 10 runs (227 atoms): 292 to 661 s each on 16 vCPUs (AMD EPYC, Intel Xeon)."]}